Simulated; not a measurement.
{"material": "amorphous B₆₃Si₂₀Mg₁₇ oxide", "nominal_atomic_percent": {"B": 25.05, "Mg": 6.76, "O": 60.24, "Si": 7.95}, "how_its_cells_were_made": "The learned potential PET-MAD-S 1.6 cooled 6 melts of about 101 atoms (starting temperature 2900 to 4400 K) at 80 to 120 K/ps, with its pressure corrected to DFT's, to 45% of their starting temperature, and then to 300 K in a few ps. VASP, in r²SCAN+rVV10 without spin, then relaxed each glass's atoms and volume at 0 K. Springs kept the hot anions from pairing. So fast a quench leaves more disorder than a real glass has, and the composition may really crystallise or unmix.", "caution": "Some of these results are doubtful; see the notes after them.", "cells": 6, "density": {"method": "The volume that VASP's r²SCAN+rVV10 gave after the learned potential's quench.", "known_error": "It was 4% from the measured density (root mean square) in 45 oxide glasses and dense films.", "g_per_cm3": 2.16}, "thermal_conductivity": {"method": "Calculated by the harmonic theory of Allen and Feldman, in r²SCAN+rVV10 without spin, by our plane-wave PAW DFT code. That relaxed each cell's atoms again at its volume, to 0.003 eV/Å, and found its force constants by perturbation theory, at 500 eV and Γ. They were interpolated to 4×4×4 wavevectors, with the long-ranged forces of the Born charges. A mode's diffusivity sums its couplings to the others by the heat flux, and we gave that sum's delta function a Gaussian's standard deviation of 1.7 to 1.9 meV, which is four spacings of the lower half of the modes. The modes have Bose–Einstein statistics, and the structure is frozen at every temperature. Anharmonicity, the long free paths of sound waves, any electrons' heat and a film's interfaces are left out.", "known_error": "It usually reads low, and it failed its check on films. For about 55 bulk oxide glasses at room temperature, it gave a median 0.8 of the measured value, and 0.65 to 1.1 for eight in ten. About a quarter of those were measured as diffusivities, which we multiplied by our own heat capacities. For 19 oxide and nitride films the median was 0.8 too, but that range was 0.5 to 1.6, and it predicted the changes between one laboratory's films no better than assuming none. In–Zn and In–Ga–Zn oxides read 0.45 to 0.75, and no oxide of Hf or Zr could be checked. Other temperatures are nearly unchecked, and the cold values can be much lower still, as Si₃N₄'s was at 100 K.", "numerical_tests": "In tests on three to fourteen oxide cells each, other k-points, a higher cutoff or HSE06 moved the value at 300 K by under 2%. Twice the atoms moved Al₂O₃'s by 2%, and SiO₂'s by −1 ± 8%. VASP's force constants, with our own sum, agreed within 3% in two cells.", "cautions": ["Some of these results are doubtful; see the notes after them."], "at_300_k_w_per_m_k": 0.706, "its_standard_error_over_the_cells": 0.01, "by_cell_at_300_k_w_per_m_k": {"1": 0.711, "2": 0.715, "3": 0.652, "4": 0.711, "5": 0.731, "6": 0.715}, "thermal_diffusivity_at_300_k_mm2_per_s": 0.385, "by_temperature_w_per_m_k": {"100 K": 0.345, "150 K": 0.475, "200 K": 0.571, "250 K": 0.646, "300 K": 0.706, "400 K": 0.795, "500 K": 0.857, "600 K": 0.901}, "notes_on_the_results": {"cautions": ["In cells 2 and 5, some interpolated modes away from Γ are imaginary, and are left out."]}}, "minimum_thermal_conductivity": {"method": "Cahill and Pohl's formula, for comparison, with the speeds of sound from Voigt's averages of VASP's r²SCAN+rVV10 elastic constants. For those a learned potential proposed how the ions follow a strain.", "known_error": "For about 75 oxides and nitrides, the value at 300 K was a median 1.0 times the measured one, and 0.7 to 1.6 for eight in ten. Such cells' Young's moduli average about a fifth under the measured ones, so the speeds are probably a tenth low.", "longitudinal_and_transverse_speeds_km_per_s": [5.0, 2.93], "at_300_k_w_per_m_k": 1.0, "at_high_temperature_w_per_m_k": 1.1}, "thermodynamics": {"method": "Our harmonic sums over the same r²SCAN+rVV10 modes of our DFT code, at constant volume.", "known_error": "They weren't checked against measurements. They leave out anharmonicity, expansion, the glass transition and the configurational entropy.", "heat_capacity_j_per_g_k": {"100 K": 0.311, "150 K": 0.473, "200 K": 0.616, "250 K": 0.741, "300 K": 0.848, "400 K": 1.02, "500 K": 1.14, "600 K": 1.23}, "vibrational_entropy_at_300_k_j_per_k_and_mole_of_atoms": 13.5, "zero_point_energy_mev_per_atom": 117.0}, "vibrations": {"method": "Our sums over the same harmonic r²SCAN+rVV10 modes and Allen–Feldman diffusivities of our DFT code, with the cells pooled. A participation ratio is 1 where all atoms share a mode's energy equally.", "known_error": "They weren't checked against measurements. In four cells of various glasses, VASP's wavenumbers agreed within about 5 cm⁻¹ (root mean square). So small a cell describes the lowest band poorly, and overstates a localised mode's participation ratio.", "columns": ["per cent of the modes", "their mean diffusivity in mm²/s", "per cent of the conductivity at 300 K", "their mean participation ratio at Γ", "per cent of the infrared intensity at Γ, by the Born charges of every cell"], "by_wavenumber_per_cm": {"0 to 100": [6.6, 0.67, 20.7, 0.39, 0.1], "100 to 200": [11.3, 0.483, 24.5, 0.39, 0.5], "200 to 300": [10.1, 0.425, 18.1, 0.36, 1.2], "300 to 400": [9.3, 0.367, 12.8, 0.37, 2.2], "400 to 500": [8.7, 0.304, 8.6, 0.41, 3.9], "500 to 600": [8.0, 0.245, 5.3, 0.36, 3.8], "600 to 700": [9.0, 0.188, 3.7, 0.26, 4.4], "700 to 800": [6.1, 0.217, 2.4, 0.26, 3.5], "800 to 900": [4.1, 0.187, 1.1, 0.23, 4.3], "900 to 1000": [4.5, 0.176, 0.8, 0.21, 7.0], "1000 to 1100": [4.3, 0.171, 0.6, 0.17, 11.1], "1100 to 1200": [3.9, 0.171, 0.4, 0.14, 12.2], "1200 to 1300": [3.0, 0.157, 0.2, 0.11, 11.5], "1300 to 1400": [4.9, 0.246, 0.4, 0.15, 19.0], "1400 to 1500": [4.5, 0.338, 0.3, 0.15, 11.4], "1500 to 1600": [1.6, 0.228, 0.1, 0.08, 3.1], "1600 to 1700": [0.2, 0.076, 0.0, 0.04, 0.6], "2000 to 2100": [0.1, 0.025, 0.0, 0.02, 0.2]}}, "dielectric_response": {"method": "Perturbation theory in r²SCAN+rVV10 by our DFT code, on a shifted 2×2×2 mesh, with the ions' part from the harmonic modes at Γ. One soft mode can dominate that part in a cell, so these are medians over every cell.", "known_error": "These weren't themselves checked against measurements. In 356 oxide cells both constants were a median 2% above those of a method in VASP, whose static constant erred by about 25% against measured oxides. That one was 1.6 to 1.8 times too high for five of nine films with much La or Zr, and only 0.4 to 0.6 of the four highest measured constants, those of Nb₂O₅, SrTa₂O₆, LaLuO₃ and a bismuth borate.", "electronic_dielectric_constant": 2.27, "static_dielectric_constant": 4.7, "mean_born_charges_e": {"B": 2.21, "Mg": 2.02, "O": -1.57, "Si": 3.2}}, "notes_on_the_results": {"caution": ["In these cells, as last relaxed in r²SCAN+rVV10 by our DFT code, boron has only two neighbours within 2 Å at 1 of 152 sites. The learned potential's fast quench often leaves such atoms, which a real glass needn't have. In r²SCAN+rVV10, cells with them typically have a harmonic mode at 1,800 to 2,100 cm⁻¹, which cells without them lack."]}, "run_times": ["r²SCAN+rVV10 relaxation, perturbation theory with a field and Allen–Feldman sums in our DFT code, 6 runs (96 to 103 atoms): 280 to 423 s each on 16 vCPUs (AMD EPYC)."]}